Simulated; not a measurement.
{"material": "P-6m2 WN(0001) on P6₃/mcm Ti₅Si₃(0001)", "family": "joints between two conductors", "design": {"substrate": "Ti5Si3", "film": "WN", "fit": 1}, "method": "One abrupt interface between two stoichiometric slabs in vacuum, at 0 K, with the film strained to the substrate. Indices are on the axes of each space group's standard setting. Each crystal was relaxed beforehand in r²SCAN+rVV10 in VASP. The learned potential PET-MAD ranked its faces and endings, and with D3 chose the arrangement, and but for magnetic metals and some other magnets set the film's thinning and inner displacements and each slab's far face, which DFT holds as they are. r²SCAN+rVV10 in our DFT code (PAW, 480 eV, dipole correction) relaxed up to 6 Å on each side of the interface, and the same atoms of each slab alone, for up to three pairs of endings. The values are those of the pair with the highest work of separation less the cost of its two cuts, which is the potential's less what the bare slabs gain in DFT.", "check_against_measurements": {"summary": "The works were compared with published values for 30 pairs. The 6 pairs of solid elements, whose values rest on estimated surface energies, were 0.27 J/m² off (root mean square), but the 24 of a metal on a carbide, nitride or boride, mostly measured as liquid drops and then raised by 28% (the median by which the solid metals' calculated surface energies exceed their liquids' measured surface tensions), were 1.3 J/m² too high on average, and their differences hardly beat predicting none (1.15 against 1.26 J/m²). The work functions of 41 faces, nearly all of elements, were 0.31 eV off, and 0.11 eV too low on average. Works between other compounds, and the distance, are unchecked. About a fifth of the library was added after this comparison: most of its magnets, ordered alloys and semimetals, every crystal of over 24 atoms, and those with Pr, Nd or a noble gas.", "properties": {"work of separation": {"bar": "missed, with an error in a change of 1.18 J/m², against a bar of 0.45 and 1.44 for predicting no change", "least_change_taken_as_resolved": "1.45 J/m²"}, "contact potential": {"bar": "missed, with an error in a change of 0.41 eV, against a bar of 0.30 and 0.82 for predicting no change", "least_change_taken_as_resolved": "0.45 eV"}}}, "warnings": ["Nothing tests how far the two crystals would react in time, or whether this interface could be grown. Other faces, endings or oxygen contents can give very different values."], "caution": "Some of these results are doubtful; see the notes after them.", "substrate": {"formula": "Ti5Si3", "space_group": "P6_3/mcm", "lattice_lengths_A": [7.44, 7.44, 5.104], "face": "(0001)", "cells_in_the_ending": 1, "outer_planes_before_relaxing": "Ti₃Si₃, Ti₂ at 1.3 Å, Ti₃Si₃ at 2.6 Å", "on_the_relaxed_bare_face": "each element's outermost atom lies at a depth of 0.0 Å for Si and 0.2 Å for Ti", "bare_work_function_eV": 4.41}, "film": {"formula": "WN", "space_group": "P-6m2", "lattice_lengths_A": [2.845, 2.845, 2.888], "face": "(0001)", "cells_in_the_ending": 1, "outer_planes_before_relaxing": "W, N at 1.4 Å, W at 2.9 Å", "on_the_relaxed_bare_face": "each element's outermost atom lies at a depth of 0.0 Å for W and 1.4 Å for N", "note": "The lattice lengths are the unstrained crystal's, and the bare levels the strained film's.", "bare_work_function_eV": 5.33}, "fit": "7 cells of WN(0001) on 1 of Ti₅Si₃(0001), with [5-4-10] along [11-20], in 47.9 Å² and 96 atoms; the film is strained by −1.1% and −1.1% in the plane and +1.0% along its normal", "values": {"work_of_separation_J_per_m2": 5.98, "shortest_distance_across_A": 2.55, "contact_potential_eV": 0.92}, "standard_errors": {}, "definitions": {"work_of_separation_J_per_m2": "The energy to part the interface into two relaxed slabs, with the film still strained.", "shortest_distance_across_A": "The shortest distance between an atom of the substrate and one of the film.", "contact_potential_eV": "The film's work function less the substrate's, on the bare faces that join."}, "search": ["the learned potential PET-MAD, with D3's dispersion, relaxed 128 placings of 6 pairs of endings, and has a work of separation of 6.09 J/m² for this one", "Ti₅Si₃ ends, before relaxing and in one cell of its face, in Ti₃Si₃, Ti₂ at 1.3 Å, Ti₃Si₃ at 2.6 Å", "WN ends, before relaxing and in one cell of its face, in W, N at 1.4 Å, W at 2.9 Å"], "other_endings": ["in the same DFT with Ti₅Si₃ ending in Ti, Ti₃Si₃ at 1.3 Å, Ti₂ at 2.6 Å (the cut goes through a plane of Ti₂, and leaves it partly filled, with Ti), which ranks 0.46 J/m² behind: contact potential +2.08 eV and work of separation 5.57 J/m², with a bare work function of 3.25 eV for Ti₅Si₃ and W–Ti nearest across (its joined cell's furthest atom, of W, moved 1.07 Å; less sure, for the start of a reaction or of mixing)", "in the same DFT with Ti₅Si₃ ending in Ti₂, Ti₃Si₃ at 1.3 Å, Ti₂ at 2.6 Å and WN ending in N, W at 1.4 Å, N at 2.9 Å, which ranks 1.23 J/m² behind: contact potential +4.30 eV and work of separation 4.77 J/m², with a bare work function of 2.91 eV for Ti₅Si₃, a bare work function of 7.21 eV for WN and N–Ti nearest across (its joined cell's furthest atom, of Ti, moved 0.66 Å)"], "bonding": "shortest distance across 2.55 Å (W–Ti, the film's atom first); contacts within 1.17 times their covalent radii and 0.7 Å of both atoms' shortest: W–Ti 27.1 per nm² at 2.55–3.17 Å, W–Si 18.8 per nm² at 2.57–2.60 Å", "structure": {"cell_A": [[7.44, 0.0, 0.0], [-3.72, 6.443, 0.0], [0.0, 0.0, 38.4]], "symbols": "Ti Ti Ti Ti Ti Si Si Si Ti Ti Ti Ti Ti Si Si Si Ti Ti Ti Ti Ti Si Si Si Ti Ti Ti Ti Ti Si Si Si Ti Ti Ti Ti Ti Si Si Si N W N W N W N W N W N W N W N W N W N W N W N W N W N W N W N W N W N W N W N W N W N W N W N W N W N W N W N W", "substrate_atoms": 40, "positions_from_the_learned_potential_A": [[3.72, 2.15, 7.48], [-0.0, 4.29, 7.48], [-2.8, 4.85, 8.9], [5.59, 0.0, 8.9], [0.92, 1.6, 8.9], [5.97, 2.55, 8.66], [2.94, 0.0, 8.65], [2.25, 3.9, 8.66], [-0.0, 4.3, 9.98], [3.72, 2.15, 9.98], [6.51, 1.61, 11.28], [-1.86, 6.44, 11.28], [2.79, 4.83, 11.28], [5.18, 3.91, 11.32], [0.8, 6.44, 11.32], [1.46, 2.53, 11.32], [3.72, 2.15, 12.56], [-0.0, 4.29, 12.56], [4.65, 4.83, 13.83], [1.86, 6.44, 13.83], [0.93, 1.61, 13.83], [-1.46, 2.53, 13.83], [-0.8, 6.44, 13.83], [2.26, 3.92, 13.83], [-0.0, 4.3, 15.09], [3.72, 2.15, 15.13], [-0.92, 1.61, 16.38], [-1.86, 6.43, 16.38], [2.79, 4.84, 16.38], [5.17, 3.89, 16.36], [4.5, 0.02, 16.36], [1.49, 2.54, 16.36], [3.72, 2.15, 17.87], [0.0, 4.3, 17.62], [-2.79, 4.87, 18.79], [1.89, 6.43, 18.79], [0.9, 1.59, 18.79], [-1.44, 2.56, 18.91], [-0.78, 6.41, 18.91], [2.23, 3.92, 18.91], [1.59, 4.0, 30.92], [2.65, 5.22, 29.78], [1.59, 3.99, 28.24], [2.65, 5.22, 26.86], [1.59, 3.99, 25.43], [2.68, 5.21, 23.98], [1.63, 3.98, 22.64], [2.64, 5.2, 21.1], [-0.54, 5.84, 30.92], [4.25, 0.62, 29.78], [-0.54, 5.83, 28.24], [4.25, 0.62, 26.86], [-0.54, 5.83, 25.43], [4.25, 0.62, 23.98], [-0.54, 5.86, 22.64], [4.23, 0.6, 21.08], [-1.07, 3.08, 30.92], [-0.0, 4.3, 29.78], [-1.07, 3.07, 28.24], [-0.01, 4.3, 26.86], [-1.06, 3.07, 25.43], [0.0, 4.3, 23.9], [-1.09, 3.05, 22.64], [0.0, 4.3, 20.13], [1.06, 1.24, 30.92], [2.12, 2.46, 29.78], [1.06, 1.23, 28.24], [2.12, 2.46, 26.86], [1.06, 1.23, 25.42], [2.13, 2.46, 23.98], [1.05, 1.26, 22.56], [2.12, 2.49, 21.08], [4.25, 4.92, 30.92], [-2.13, 6.14, 29.78], [4.25, 4.91, 28.24], [-2.13, 6.14, 26.86], [4.25, 4.92, 25.42], [-2.13, 6.16, 23.98], [4.29, 4.9, 22.56], [-2.1, 6.13, 21.1], [3.72, 2.16, 30.92], [4.78, 3.38, 29.78], [3.72, 2.15, 28.24], [4.78, 3.38, 26.86], [3.72, 2.15, 25.44], [4.78, 3.37, 23.98], [3.72, 2.15, 22.62], [4.81, 3.37, 21.08], [5.84, 0.31, 30.92], [-0.54, 1.54, 29.78], [5.84, 0.31, 28.24], [-0.54, 1.54, 26.86], [5.85, 0.31, 25.42], [-0.54, 1.52, 23.98], [5.82, 0.28, 22.56], [-0.54, 1.56, 21.1]], "relaxed_positions_A": [[3.72, 2.15, 7.48], [-0.0, 4.29, 7.48], [-2.8, 4.85, 8.9], [5.59, 0.0, 8.9], [0.92, 1.6, 8.9], [5.97, 2.55, 8.66], [2.94, 0.0, 8.65], [2.25, 3.9, 8.66], [-0.0, 4.3, 9.98], [3.72, 2.15, 9.98], [6.51, 1.61, 11.28], [-1.86, 6.44, 11.28], [2.79, 4.83, 11.28], [5.18, 3.91, 11.32], [0.8, 6.44, 11.32], [1.46, 2.53, 11.32], [3.72, 2.15, 12.56], [-0.0, 4.29, 12.56], [4.65, 4.83, 13.83], [1.86, 6.44, 13.83], [0.93, 1.61, 13.83], [-1.46, 2.53, 13.83], [-0.8, 6.44, 13.83], [2.26, 3.92, 13.83], [0.0, 4.3, 15.1], [3.72, 2.15, 15.15], [-0.92, 1.61, 16.4], [-1.87, 6.44, 16.4], [2.79, 4.84, 16.4], [5.17, 3.88, 16.38], [4.5, 0.02, 16.38], [1.49, 2.54, 16.38], [3.72, 2.15, 17.9], [-0.0, 4.3, 17.65], [-2.79, 4.85, 18.8], [1.87, 6.44, 18.8], [0.91, 1.6, 18.8], [-1.43, 2.57, 18.93], [-0.78, 6.39, 18.93], [2.21, 3.92, 18.93], [1.59, 3.99, 30.94], [2.66, 5.22, 29.79], [1.59, 3.99, 28.26], [2.66, 5.22, 26.88], [1.59, 3.99, 25.43], [2.67, 5.2, 23.99], [1.61, 3.97, 22.63], [2.64, 5.2, 21.13], [-0.53, 5.83, 30.94], [4.25, 0.61, 29.79], [-0.53, 5.83, 28.26], [4.25, 0.61, 26.88], [-0.54, 5.83, 25.43], [4.25, 0.62, 23.99], [-0.53, 5.85, 22.64], [4.23, 0.6, 21.09], [-1.06, 3.07, 30.94], [0.0, 4.3, 29.79], [-1.06, 3.07, 28.26], [-0.0, 4.3, 26.88], [-1.06, 3.07, 25.43], [0.0, 4.3, 23.93], [-1.08, 3.06, 22.64], [0.0, 4.3, 20.2], [1.06, 1.23, 30.94], [2.13, 2.46, 29.79], [1.06, 1.23, 28.26], [2.13, 2.46, 26.88], [1.06, 1.23, 25.43], [2.13, 2.46, 23.99], [1.06, 1.25, 22.57], [2.12, 2.48, 21.09], [4.25, 4.91, 30.94], [-2.12, 6.14, 29.79], [4.25, 4.91, 28.26], [-2.13, 6.14, 26.88], [4.25, 4.92, 25.43], [-2.12, 6.15, 23.99], [4.27, 4.9, 22.57], [-2.1, 6.13, 21.13], [3.72, 2.15, 30.94], [4.78, 3.38, 29.79], [3.72, 2.15, 28.26], [4.78, 3.38, 26.88], [3.72, 2.15, 25.44], [4.78, 3.37, 23.99], [3.72, 2.15, 22.64], [4.81, 3.37, 21.09], [5.85, 0.31, 30.94], [-0.53, 1.54, 29.79], [5.85, 0.31, 28.26], [-0.53, 1.54, 26.88], [5.85, 0.3, 25.43], [-0.55, 1.54, 23.99], [5.83, 0.29, 22.57], [-0.54, 1.56, 21.13]], "largest_force_eV_per_A": 0.021}, "notes_on_the_results": {"warnings": ["The crystals have begun to react or mix, and the values include that. These atoms have lost at least half of their shortest bonds to their own crystal, and are bonded to the other: 1 W of WN (from N to Ti)."]}, "run_times": ["structure search with the learned potential PET-MAD and D3 (96 atoms): 253 s on 16 vCPUs (AMD EPYC).", "r²SCAN+rVV10 relaxation of a slab in our DFT code, 8 runs (40 to 96 atoms): 63 to 465 s each on 16 vCPUs (AMD EPYC, Intel Xeon).", "r²SCAN+rVV10 single point of a slab in our DFT code, 8 runs (40 to 96 atoms): 40 to 271 s each on 16 vCPUs (AMD EPYC, Intel Xeon)."]}